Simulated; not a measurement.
{"formula": "KCu5V3O13", "space_group": "P-1", "property": "refractive index and optical absorption", "method": {"name": "r²SCAN by independent particles, moved to HSE06's gap, without excitons, local fields, phonons or spin–orbit coupling", "program": "dft", "known_error": "We have no test on magnets, and in our tests on 54 other crystals with direct gaps over 1.2 eV, it missed the refractive index measured below the gap by 3% on average."}, "notes": ["The onsets share the error of HSE06's gap. In our tests on nine magnetic oxides of copper, HSE06's gap was always wider than the measured one, by 1.4 eV on average.", "The remaining notes are on the crystal's structure and ground state.", "r²SCAN can choose the wrong magnetic order, or give one to a crystal that really has none."], "caution": "Some of these results are doubtful; see the notes after them.", "values": {"refractive_index_at_long_wavelengths": 2.14, "electronic_permittivity": 4.6, "refractive_index_at_589_nm": 2.23, "refractive_index_at_589_nm_by_polarisation": {"at 26° from c": 2.16, "at 25° from a": 2.24, "at 17° from b": 2.3}, "birefringence_at_long_wavelengths": 0.131, "birefringence_at_589_nm": 0.139, "abbe_number": 16, "onset_of_direct_absorption_at_1_per_μm_eV": 3.35, "onset_above_band_gap_eV": 0.08, "onset_of_direct_absorption_at_10_per_μm_eV": 3.58, "direct_absorption_at_589_nm_per_μm": 0, "efficiency_of_an_ideal_solar_cell_0.5_μm_thick_by_direct_absorption_percent": 2.1}, "structure": {"cell": {"a": 6.052, "b": 8.212, "c": 10.689, "alpha": 97.85, "beta": 92.78, "gamma": 90.4}, "sites": [["K", "2i", 0.246, 0.0199, 0.4006], ["Cu", "2i", 0.0038, 0.6019, 0.7722], ["Cu", "2i", 0.221, 0.1089, 0.1027], ["Cu", "2i", 0.258, 0.307, 0.6449], ["Cu", "2i", 0.2773, 0.3549, 0.9395], ["Cu", "2i", 0.489, 0.3943, 0.2335], ["V", "2i", 0.2414, 0.6253, 0.4941], ["V", "2i", 0.2544, 0.6834, 0.1193], ["V", "2i", 0.26, 0.9715, 0.7874], ["O", "2i", 0.0048, 0.7299, 0.4681], ["O", "2i", 0.019, 0.6256, 0.1874], ["O", "2i", 0.0254, 0.8453, 0.7787], ["O", "2i", 0.2351, 0.3431, 0.1166], ["O", "2i", 0.2323, 0.8848, 0.1174], ["O", "2i", 0.2478, 0.5499, 0.656], ["O", "2i", 0.2522, 0.0769, 0.663], ["O", "2i", 0.2552, 0.464, 0.3812], ["O", "2i", 0.2796, 0.1148, 0.9238], ["O", "2i", 0.2691, 0.5913, 0.9658], ["O", "2i", 0.4555, 0.7484, 0.4805], ["O", "2i", 0.4836, 0.8453, 0.7767], ["O", "2i", 0.4914, 0.3647, 0.798]], "relaxed_in": "r²SCAN", "starting_structure": "a measured one from the Crystallography Open Database"}, "ground_state": {"method": "r²SCAN", "program": "dft", "energy_above_hull_meV_per_atom": 12, "magnetic_order": "antiferromagnetic"}, "notes_on_the_results": {"notes": ["Every transition is moved up by 2.32 eV, which makes the least direct gap 3.27 eV, as in HSE06. That is also its band gap.", "The transition across r²SCAN's least direct gap is forbidden or nearly so: its Kane energy 2|p|²/m is under 0.01 eV. The first transition at that point whose mean Kane energy is 1 eV or more lies 2.64 eV higher.", "Some polarisation reaches 1 per μm at 3.29 eV, and at 3.43 eV all of them do, a spread of 0.14 eV. The first polarisation lies nearly perpendicular to the ab plane and the last at 27° from b, 76° apart.", "Up to 10 eV, the mean ε₂, smoothed by 0.1 eV, has peaks of 2.6 at 3.9 eV and 5.4 at 7.4 eV.", "The shift exceeds the gap that it corrects, so the strength of the absorption near the edge is uncertain. Where that absorption is strong, the index is uncertain too, even at long wavelengths. In a magnet one shift for all transitions is crude, and those within an ion's own shell, which colour many such crystals, are missing.", "The remaining notes are on the crystal's structure and ground state.", "Without a U, the gap in r²SCAN of a compound with moments on an open d shell can be several times too narrow."]}, "run_times": {"this_property": ["HSE06 single point with band energies (88 atoms, 6 k-points, bands at 1 k-point, spin-polarised): 3.9 min on 32 vCPUs (Intel Xeon).", "r²SCAN single point with independent-particle optics (88 atoms, 45 k-points, 738 bands, k·p interpolation between the k-points, spin-polarised): 26 min on 16 vCPUs (Intel Xeon).", "r²SCAN single point with independent-particle optics (88 atoms, 45 k-points, 1 k-point for the optics, 168 empty bands, spin-polarised): 28 min on 16 vCPUs (Intel Xeon).", "Together these used 17 vCPU-hours."]}}